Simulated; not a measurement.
{"formula": "Rb2PbCl4F2", "space_group": "C2/m", "property": "effective masses", "method": {"name": "r²SCAN+rVV10 without spin–orbit coupling or phonons, as the bare bands' conductivity masses, averaged over each edge's carriers at 300 K", "program": "The DFT code and BoltzTraP2 26.3.1", "known_error": "In our tests against HSE06 with spin–orbit coupling, r²SCAN's mean masses were 8% off for the electrons of 12 semiconductors and 13% off for the holes of nine, which were mostly too light."}, "notes": ["A carrier's mass is the harmonic mean over directions.", "The distance to the next band is the least at one k-point, among the states within 0.1 eV of the edge.", "Spin–orbit coupling on its heavy atoms can change the masses markedly.", "The remaining notes are on the crystal's structure and ground state.", "The gap of a halide in r²SCAN+rVV10 is typically 25 to 35% too narrow, by our tests."], "structure": {"cell": {"a": 11.386, "b": 7.089, "c": 5.716, "beta": 101.47}, "sites": [["Rb", "4i", 0.3306, 0, 0.6791], ["Pb", "2a", 0, 0, 0], ["Cl", "8j", 0.0987, 0.2549, 0.7997], ["F", "4i", 0.1494, 0, 0.282]], "relaxed_in": "r²SCAN+rVV10", "starting_structure": "a calculated one from the Alexandria database"}, "values": {"electron_mass_mₑ": 1.1, "electron_masses_by_direction_mₑ": {"along b": 0.54, "at 7° from a": 1.5, "at 7° from the normal to the ab plane": 3.9}, "electron_density_of_states_mass_mₑ": 1.3, "effective_density_of_conduction_states_at_300_K_per_cm3": 3.6e+19, "conduction_bottom_at": "Γ", "distance_to_the_next_conduction_band_eV": 4.61, "hole_mass_mₑ": 1.8, "hole_masses_by_direction_mₑ": {"along b": 0.64, "at 3° from a": 11, "at 3° from the normal to the ab plane": 21}, "hole_density_of_states_mass_mₑ": 4.5, "effective_density_of_valence_states_at_300_K_per_cm3": 2.4e+20, "valence_top_at": "Γ", "distance_to_the_next_valence_band_eV": 0.01}, "ground_state": {"method": "r²SCAN+rVV10", "program": "dft", "energy_above_hull_meV_per_atom": 28, "magnetic_order": "none"}, "run_times": {"this_property": ["r²SCAN+rVV10 single point with band energies, 5 runs (9 atoms, 48 k-points): from 4 s (bands at 67 k-points) to 8 s (bands at 254 k-points) on 16 vCPUs, summing to 31 s.", "BoltzTraP2, band interpolation and Boltzmann transport (9 atoms, 5 bands, 575 irreducible k-points): 7 s on 4 vCPUs (AMD EPYC).", "Together these used 8.7 vCPU-minutes."]}}